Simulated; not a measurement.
{"title": "Later ligand exchange, on hydroxylated monoclinic ZrO₂(-111), with 4.5 bridging OH per nm²: first HfCp(NMe₂)₃ binds at O–H and loses NMe₂ as HNMe₂; and in this step the grafted group loses NMe₂ as HNMe₂ to another O–H", "sort": "later ligand exchange", "process": "Steps of this sort occur in a precursor's half-cycle of atomic layer deposition. These molecules and this surface are one of many combinations that were calculated for comparison, and need not be a working process.", "equation": "O–H* + O–Hf(C₅H₅)(NMe₂)₂* → (O)₂Hf(C₅H₅)(NMe₂)* + HNMe₂", "notation": "A star marks what is bound to the surface. The atoms before a grafted atom count the surface's hydrogens that its ligands have taken, and it may be bonded to more. Cp is cyclopentadienyl and NMe₂ is dimethylamido.", "surface": "hydroxylated monoclinic ZrO₂(-111), with 4.5 bridging OH per nm², carrying the product of O–H* + HfCp(NMe₂)₃ → O–Hf(C₅H₅)(NMe₂)₂* + HNMe₂. Its Hf atom is bonded to two O of the face's own", "molecules": ["HfCp(NMe₂)₃, (cyclopentadienyl)tris(dimethylamido)hafnium", "HNMe₂, dimethylamine"], "series": [{"series": "on several surfaces: first HfCp(NMe₂)₃ binds at X–H and loses NMe₂ as HNMe₂; and in this step the grafted group loses NMe₂ as HNMe₂ to another X–H", "what_changes": "the surface", "here": "hydroxylated monoclinic ZrO₂(-111), with 4.5 bridging OH per nm²"}, {"series": "on hydroxylated monoclinic ZrO₂(-111), with 4.5 bridging OH per nm²: first M(C₅H₅)(NMe₂)₃ binds at O–H and loses NMe₂ as HNMe₂; and in this step the grafted group loses NMe₂ as HNMe₂ to another O–H", "what_changes": "the central atom M", "here": "Hf"}, {"series": "on hydroxylated monoclinic ZrO₂(-111), with 4.5 bridging OH per nm²: first a precursor of Hf binds at O–H and loses NMe₂ as HNMe₂; and in this step the grafted group loses NMe₂ as HNMe₂ to another O–H", "what_changes": "the rest of the precursor", "here": "HfCp(NMe₂)₃"}, {"series": "on hydroxylated monoclinic ZrO₂(-111), with 4.5 bridging OH per nm²: HfCp(NMe₂)₃ loses one NMe₂ after another, the first as it arrives from the gas", "what_changes": "the number of ligands already lost", "here": 1}], "method": {"slab": "The slab was cut from the bulk crystal, with 3 trilayers, of which the lowest is held. Water was split on it, at places that were sought with the learned potential PET-MAD and ranked in r²SCAN+rVV10. Its back has the same ending, which is held too. The cell has r²SCAN+rVV10's own lattice constants. Every OH bridges two Zr, whereas half of those on the like face of HfO₂ are terminal, so the two differ in their sites as well as their cation. For this record DFT relaxed all but the 45 held atoms of the slab's 154 (HfZr₃₆C₉H₂₈N₂O₇₈), in a periodic cell of 11.97 by 12.18 Å at 114° (1.33 nm²) that is 27.5 Å high.", "dft": "Plane-wave PAW DFT in our DFT code, with a cutoff of 540 eV (around which the plane waves fade out), the Γ point alone, Gaussian smearing of 0.01 eV and a dipole correction. Each gas is one molecule in a box, at the same cutoff. Structures were converged on r²SCAN+rVV10's own forces, to 0.03 eV/Å unless a doubt says otherwise, by our optimiser, in which a learned potential only chooses the next point. Each energy is then a single point with a search for lower electronic states, magnetic ones included. The values in HSE06-D3(BJ), rev-vdW-DF2, RPBE and ωB97M-V are such single points on r²SCAN+rVV10's structures, and not those methods' own minima or saddles. RPBE has no dispersion term, so can put a state that dispersion binds, as it does a large adsorbed molecule, far too high.", "search": "Paths were searched with the potential PET-MAD (PET-MAD-S 1.6, learned from r²SCAN without spin), with D3(BJ) added. From 16 choices of reacting atoms it relaxed 200 poses with the bonds half made, tried to climb from 32 of them to saddles, and drove the bonds from 20 other starts, and found 37 paths, repeats included. The choices were of these sorts: at an OH bonded to two Zr, with that group's own hydrogen; at an O atom bonded to three Zr, with the proton of a neighbour, an OH bonded to two Zr; with the proton of an OH bonded to two Zr, the Hf keeping the bonds that it has. A second learned potential made 192 further searches for saddles. 5 of the lowest paths were then tried in DFT. The record gives one that runs downhill from the gas if there is one, and otherwise the lowest, preferring those without side reactions. Each saddle has a negative curvature in DFT, and was followed down on both sides. A lower path, or another reaction altogether, may exist.", "zero_point_terms": "They are harmonic, from the vibrations of 14 atoms at and around the reacting bonds, with all the others held. Each is for r²SCAN+rVV10's own states, and needn't suit a method whose value is between others.", "warnings": "The optimiser's points go through the program's interface for dynamics, which can warn of a trajectory's energy whenever the search jumps to an unrelated structure. A real change of electronic state at a given structure shows against its single point, and is then listed as a doubt."}, "known_errors": ["This sort of step missed our check against measurements. Against 4 measured apparent activation energies, of silanes with silica's OH and of water with Al–CH₃, with zero-point terms added, r²SCAN+rVV10 was off by 0.27 eV on average (31% of their mean size), and too low in 2. On the same structures the error was 0.26 eV (30%) in HSE06-D3(BJ), 0.28 eV (33%) in rev-vdW-DF2, 0.48 eV (56%) in RPBE. Of 5 differences over 0.3 eV between those cases, r²SCAN+rVV10 had the right sign in 3, and was off by 0.45 eV (55%) on average. One reference was measured in supercritical CO₂, and one is our slope through two measured rates. No barrier of a metal precursor, or on a nitride, was checked. As a rough test of energies, one molecule's ligand exchanges in r²SCAN+rVV10 released this share of a whole cycle's measured heat, which includes the film's condensation: 72% for Al₂O₃.", "In 97 random steps of this kind, searched with one potential, a second search with twice the tries found a path more than 0.1 eV lower, or one with no barrier, in 16, where barriers averaged 0.9 eV. Three slower ones hadn't ended, and neither search can find a mechanism that wasn't among its routes.", "On our structures, mostly of non-metals, VASP's single points repeated 133 of r²SCAN+rVV10's barriers to 0.008 eV on average (1% of their mean size), and 159 reaction energies to 0.012 eV (1%). A finer k-mesh moved such values by under 0.01 eV on average (under 1%), and by 0.17 eV at most.", "Energies are electronic ones, extrapolated to no smearing, with no zero-point, thermal or entropy terms and no spin–orbit coupling. They hold for this slab and coverage, and the slab's size wasn't varied for this case."], "reacting_bonds": {"site_and_mechanism": "with the proton of an OH bonded to two Zr, the Hf keeping the bonds that it has", "bonds_to_form": ["H121–N138"], "bonds_to_break": ["O115–H121"], "bonds_free_to_break_or_stay": ["Hf126–N138"]}, "outcome": "One saddle was found on the path. The path's largest rise is from the path's end to the products apart.", "values": [{"quantity": "barrier", "definition": "The energy of the saddle less that of the surface before the step. The path itself starts 0.33 eV above the latter, and no barrier between those two was calculated.", "eV": {"r²SCAN+rVV10": 0.38, "HSE06-D3(BJ)": 0.43, "rev-vdW-DF2": 0.38, "RPBE": 0.49, "ωB97M-V": 0.49}, "agreement": "The slab's 4 methods with dispersion span 0.11 eV, or 29% of r²SCAN+rVV10's value.", "zero_point_term_to_add_eV": {"r²SCAN+rVV10": -0.08}}, {"quantity": "reverse barrier", "definition": "The energy of the saddle less that of the path's end.", "eV": {"r²SCAN+rVV10": 0.44, "HSE06-D3(BJ)": 0.47, "rev-vdW-DF2": 0.45, "RPBE": 0.63, "ωB97M-V": 0.52}, "agreement": "The slab's 4 methods with dispersion span 0.08 eV, or 18% of r²SCAN+rVV10's value.", "zero_point_term_to_add_eV": {"r²SCAN+rVV10": -0.18}}, {"quantity": "largest rise", "definition": "Each method's own largest rise from one state to a later one, between the reactants and the products, among the states that it calculated. In r²SCAN+rVV10 it's from the path's end to the products apart.", "eV": {"r²SCAN+rVV10": 0.51, "HSE06-D3(BJ)": 0.45, "rev-vdW-DF2": 0.38, "RPBE": 0.49, "ωB97M-V": 0.58}, "agreement": "The slab's 4 methods with dispersion span 0.20 eV, or 39% of r²SCAN+rVV10's value.", "zero_point_term_to_add_eV": {"r²SCAN+rVV10": -0.1}}, {"quantity": "reaction energy", "definition": "The energy of the products apart less that of the surface before the step. It's negative where the step releases energy. The surface after was relaxed from this path's end, and may not be in its lowest form.", "eV": {"r²SCAN+rVV10": 0.45, "HSE06-D3(BJ)": 0.41, "rev-vdW-DF2": 0.31, "RPBE": -0.7, "ωB97M-V": 0.54}, "agreement": "The slab's 4 methods with dispersion agree on the sign, and span 0.23 eV, or 51% of r²SCAN+rVV10's value. RPBE, without dispersion, has the opposite sign to r²SCAN+rVV10.", "zero_point_term_to_add_eV": {"r²SCAN+rVV10": -0.01}}, {"quantity": "reaction energy to the lowest product found", "definition": "The same equation's energy, to the lowest product of a separate search over sites and conformers, which a learned potential proposed and DFT relaxed. No path to that product was calculated. This case's series take this value. Its route or site, before it relaxed: at an OH bonded to two Zr, with that group's own hydrogen. In it Zr105 is bonded to O84, O108, O85, O112, O110 and O115; O116 is bonded to Hf126, Zr93 and Zr104; Hf126 is bonded to O118, O116, N138, C130, C129, C127, C128 and C131.", "eV": {"r²SCAN+rVV10": 0.18, "HSE06-D3(BJ)": 0.26, "rev-vdW-DF2": 0.04, "RPBE": -1.07, "ωB97M-V": 0.25}, "agreement": "The slab's 4 methods with dispersion agree on the sign, and span 0.22 eV, or 122% of r²SCAN+rVV10's value. RPBE, without dispersion, has the opposite sign to r²SCAN+rVV10."}, {"quantity": "reaction energy before anything leaves", "definition": "The energy of the path's end less that of the surface before the step.", "eV": {"r²SCAN+rVV10": -0.06, "HSE06-D3(BJ)": -0.04, "rev-vdW-DF2": -0.07, "RPBE": -0.14, "ωB97M-V": -0.03}, "agreement": "The slab's 4 methods with dispersion agree on the sign, and span 0.04 eV. RPBE, without dispersion, has the same sign as r²SCAN+rVV10.", "zero_point_term_to_add_eV": {"r²SCAN+rVV10": 0.09}}, {"quantity": "desorption energy of what leaves", "definition": "The energy of the products apart less that of the path's end. It includes the surface's relaxation afterwards, and no barrier to it was searched for.", "eV": {"r²SCAN+rVV10": 0.51, "HSE06-D3(BJ)": 0.45, "rev-vdW-DF2": 0.37, "RPBE": -0.57, "ωB97M-V": 0.58}, "agreement": "The slab's 4 methods with dispersion agree on the sign, and span 0.21 eV, or 41% of r²SCAN+rVV10's value. RPBE, without dispersion, has the opposite sign to r²SCAN+rVV10.", "zero_point_term_to_add_eV": {"r²SCAN+rVV10": -0.1}}], "rate_constants": {"about": "log₁₀ of rates in s⁻¹ over one saddle at one site, by harmonic transition-state theory. Each takes its method's energies, and r²SCAN+rVV10's quantum vibrations of the atoms that the zero-point terms cover, with those under 50 cm⁻¹ raised to that. The spread is that of the methods with dispersion. It isn't the whole error, since tunnelling, other paths, anharmonic motion and the other atoms' entropy are left out. None is given where a barrier is too low for the theory, or from a molecule that the method binds by under 3kT. They haven't been checked against measurements, and aren't rates of growth or etching.", "tables": [{"of": "From the surface before the step over the saddle. Another stretch of the step rises by more than this barrier, so the whole step can be slower.", "rates": [{"celsius": 100, "log10_per_second": {"r²SCAN+rVV10": 8.3, "HSE06-D3(BJ)": 7.6, "rev-vdW-DF2": 8.3, "RPBE": 6.8, "ωB97M-V": 6.9}, "spread_in_decades": 1.4}, {"celsius": 200, "log10_per_second": {"r²SCAN+rVV10": 9.1, "HSE06-D3(BJ)": 8.6, "rev-vdW-DF2": 9.1, "RPBE": 8.0, "ωB97M-V": 8.0}, "spread_in_decades": 1.1}, {"celsius": 300, "log10_per_second": {"r²SCAN+rVV10": 9.6, "HSE06-D3(BJ)": 9.2, "rev-vdW-DF2": 9.6, "RPBE": 8.7, "ωB97M-V": 8.8}, "spread_in_decades": 0.8}, {"celsius": 400, "log10_per_second": {"r²SCAN+rVV10": 10.0, "HSE06-D3(BJ)": 9.6, "rev-vdW-DF2": 10.0, "RPBE": 9.2, "ωB97M-V": 9.3}, "spread_in_decades": 0.7}]}, {"of": "Backwards from the path's end over the saddle. The molecule can desorb instead, so this doesn't rank gases by how readily they react.", "rates": [{"celsius": 100, "log10_per_second": {"r²SCAN+rVV10": 9.0, "HSE06-D3(BJ)": 8.6, "rev-vdW-DF2": 8.8, "RPBE": null, "ωB97M-V": 7.9}, "spread_in_decades": 1.1}, {"celsius": 200, "log10_per_second": {"r²SCAN+rVV10": 9.8, "HSE06-D3(BJ)": 9.4, "rev-vdW-DF2": 9.7, "RPBE": null, "ωB97M-V": 9.0}, "spread_in_decades": 0.8}, {"celsius": 300, "log10_per_second": {"r²SCAN+rVV10": 10.3, "HSE06-D3(BJ)": 10.0, "rev-vdW-DF2": 10.2, "RPBE": null, "ωB97M-V": 9.6}, "spread_in_decades": 0.7}, {"celsius": 400, "log10_per_second": {"r²SCAN+rVV10": 10.7, "HSE06-D3(BJ)": 10.5, "rev-vdW-DF2": 10.6, "RPBE": null, "ωB97M-V": 10.1}, "spread_in_decades": 0.6}]}]}, "states": {"about": "All of these are r²SCAN+rVV10's, unless a key names another method. An atom's number is its place in the cell, and a bonded neighbour is any atom within about 1.3 times the sum of the covalent radii, which at a saddle can be a mere contact. Energies count from the surface before the step, with any arriving gas far away. An imaginary wavenumber is from DFT's curvature along a direction that the optimiser's model gave, so its size is a lower limit. A slab's gap and edges are those of the whole thin slab at its k-points, surface states and underside included, so they aren't the material's own. Where a molecule has no bound empty level, its LUMO is a state of its box. The dipole is the whole cell's, and is positive where its positive end is on top.", "in_order": [{"state": "the surface before the step", "is": "a minimum", "energy_eV": 0.0, "lengths_Å": {"H121–N138": 5.89, "O115–H121": 0.96, "Hf126–N138": 2.09}, "bonded_neighbours_Å": {"O115": "H121 0.96, Zr92 2.15, Zr105 2.23", "H121": "O115 0.96", "Hf126": "O118 1.95, O108 2.30, N138 2.09, N147 2.25, C127 2.52, C128 2.53, C131 2.59, C129 2.60, C130 2.63", "N138": "C137 1.45, C139 1.45, Hf126 2.09"}, "bader_charges_e": {"O115": -1.26, "H121": 0.57, "Hf126": 2.45, "N138": -1.21}, "gap_eV": {"r²SCAN+rVV10": 2.61, "HSE06-D3(BJ)": 3.54}, "band_edges_from_the_vacuum_eV": {"r²SCAN+rVV10": {"highest_filled": -4.72, "lowest_empty": -2.1}, "HSE06-D3(BJ)": {"highest_filled": -5.25, "lowest_empty": -1.72}}, "dipole_e_Å": 0.01}, {"state": "the path's start", "is": "a minimum", "energy_eV": 0.33, "lengths_Å": {"H121–N138": 1.84, "O115–H121": 1.0, "Hf126–N138": 2.16}}, {"state": "the saddle", "is": "a saddle", "energy_eV": 0.38, "lengths_Å": {"H121–N138": 1.41, "O115–H121": 1.13, "Hf126–N138": 2.25}, "angles_deg": {"O115–H121–N138": 168, "Hf126–N138–H121": 98}, "imaginary_wavenumber_per_cm": 363, "bonded_neighbours_Å": {"O115": "H121 1.13, Zr92 2.09, Zr105 2.14", "H121": "O115 1.13", "Hf126": "O118 1.99, O108 2.18, N147 2.12, N138 2.25, C129 2.54, C130 2.56, C131 2.57, C127 2.57, C128 2.58", "N138": "C137 1.46, C139 1.47, Hf126 2.25"}, "bader_charges_e": {"O115": -1.3, "H121": 0.58, "Hf126": 2.47, "N138": -1.22}, "gap_eV": {"r²SCAN+rVV10": 3.37, "HSE06-D3(BJ)": 4.34}, "dipole_e_Å": 0.15}, {"state": "the path's end", "is": "a minimum", "energy_eV": -0.06, "lengths_Å": {"H121–N138": 1.03, "O115–H121": 1.97, "Hf126–N138": 2.47}, "bonded_neighbours_Å": {"O115": "Zr92 2.00, Zr105 2.03", "H121": "N138 1.03", "Hf126": "O118 1.94, O108 2.07, N147 2.12, N138 2.47, C129 2.54, C128 2.57, C130 2.58, C127 2.59, C131 2.60", "N138": "H121 1.03, C137 1.47, C139 1.48, Hf126 2.47"}, "bader_charges_e": {"O115": -1.26, "H121": 0.44, "Hf126": 2.46, "N138": -1.14}, "gap_eV": {"r²SCAN+rVV10": 3.99, "HSE06-D3(BJ)": 4.93}, "dipole_e_Å": 0.33}, {"state": "the surface after the step", "is": "a minimum", "bonded_neighbours_Å": {"O115": "Zr92 1.99, Zr105 2.02", "Hf126": "O118 1.90, O108 1.98, N147 2.08, C127 2.51, C128 2.51, C129 2.53, C131 2.54, C130 2.56"}, "bader_charges_e": {"O115": -1.25, "Hf126": 2.41}, "gap_eV": {"r²SCAN+rVV10": 4.03, "HSE06-D3(BJ)": 5.03}, "band_edges_from_the_vacuum_eV": {"r²SCAN+rVV10": {"highest_filled": -5.85, "lowest_empty": -1.82}, "HSE06-D3(BJ)": {"highest_filled": -6.44, "lowest_empty": -1.42}}, "dipole_e_Å": 0.27}, {"state": "the leaving gas", "is": "a molecule of C₂H₇N", "lengths_Å": {"H121–N138": 1.01}, "bonded_neighbours_Å": {"H121": "N138 1.01", "N138": "H121 1.01, C139 1.45, C137 1.45"}, "bader_charges_e": {"H121": 0.34, "N138": -1.03}, "homo_lumo_gap_eV": {"r²SCAN+rVV10": 5.15, "HSE06-D3(BJ)": 5.6}}]}, "structures": {"about": "Positions in Å of the reacting groups and the atoms that hold them, with the vacuum along +z. The slab is periodic in its plane, so two bonded atoms may be printed a cell apart. The minima and saddles are r²SCAN+rVV10's.", "the path's start": "Zr92 2.19 9.19 14.05; Zr105 -0.57 11.01 14.81; O115 1.09 9.93 15.74; H121 0.70 9.18 16.27; Hf126 -1.99 9.06 17.44; C137 -0.10 6.66 17.47; N138 -0.06 8.11 17.57; C139 0.96 8.50 18.53; H140 -0.25 6.20 18.46; H141 -0.95 6.31 16.87; H142 0.81 6.22 17.05; H143 0.77 9.49 18.94; H144 1.02 7.80 19.38; H145 1.97 8.53 18.09", "the saddle": "Zr92 2.17 9.21 14.08; Zr105 -0.52 11.02 14.82; O115 1.07 9.91 15.71; H121 0.67 9.14 16.43; Hf126 -1.97 9.09 17.40; C137 0.06 6.94 17.37; N138 0.16 8.38 17.51; C139 1.16 8.71 18.53; H140 -0.04 6.44 18.35; H141 -0.87 6.64 16.84; H142 0.90 6.47 16.86; H143 0.89 9.61 19.09; H144 1.29 7.90 19.26; H145 2.15 8.90 18.09", "the path's end": "Zr92 2.13 9.25 14.11; Zr105 -0.43 11.05 14.86; O115 1.11 10.00 15.65; H121 0.53 8.37 16.59; Hf126 -2.01 9.13 17.35; C137 0.06 6.62 17.59; N138 0.22 8.08 17.53; C139 1.31 8.50 18.44; H140 -0.14 6.32 18.62; H141 -0.80 6.29 16.99; H142 0.95 6.10 17.24; H143 0.91 8.84 19.40; H144 2.00 7.67 18.62; H145 1.86 9.32 17.98"}, "run_times": ["search for the lowest product with the learned potential PET-MAD and D3(BJ), 2 runs (154 to 164 atoms): 489 to 787 s each on 16 vCPUs (AMD EPYC, Intel Xeon).", "first guesses at the step's saddles with the learned potential PET-MAD and D3(BJ), 2 runs (154 to 164 atoms): 871 to 1,359 s each on 16 vCPUs (AMD EPYC).", "relaxations with a learned potential, and not DFT, 2 runs (144 to 154 atoms): 22 to 54 s each on one shared H100.", "checks of the proposed structures with the learned potential PET-MAD and D3(BJ), 3 runs (154 to 164 atoms): 101 to 345 s each on 8 vCPUs (AMD EPYC, Intel Xeon).", "r²SCAN+rVV10 relaxation in our DFT code, with the learned potential PET-MAD choosing the steps, 10 runs (126 to 154 atoms): 38 to 349 s each on 16 vCPUs (AMD EPYC, Intel Xeon).", "r²SCAN+rVV10 single point in our DFT code, with a search for lower electronic states, 14 runs (126 to 154 atoms): 76 to 380 s each on 16 vCPUs (AMD EPYC, Intel Xeon).", "r²SCAN+rVV10 relaxation of a molecule in our DFT code, with the learned potential PET-MAD choosing the steps (38 atoms): 103 s on 16 vCPUs (AMD EPYC).", "r²SCAN+rVV10 single point of a molecule in our DFT code, with a search for lower electronic states (38 atoms): 48 s on 16 vCPUs (AMD EPYC).", "search for the step's paths with the learned potential PET-MAD and D3(BJ) (154 atoms): 8,049 s on 16 vCPUs (AMD EPYC).", "searches for saddles and their ends with a learned potential, and not DFT, 3 runs (154 atoms): 29 to 496 s each on one shared H100.", "turning groups about their bonds, with no energies: 4 s on 4 vCPUs (Intel Xeon).", "r²SCAN+rVV10 search for saddles and their ends in our DFT code, with the learned potential PET-MAD choosing the steps (154 atoms): 1,325 s on 16 vCPUs (AMD EPYC).", "r²SCAN+rVV10 relaxation of a molecule in our DFT code, with the learned potential PET-MAD choosing the steps, 2 runs (10 atoms): 29 to 78 s each on 8 vCPUs (AMD EPYC, Intel Xeon).", "r²SCAN+rVV10 single point of a molecule in our DFT code, with a search for lower electronic states, 2 runs (10 atoms): 22 to 78 s each on 8 vCPUs (AMD EPYC, Intel Xeon).", "rev-vdW-DF2 single point in our DFT code, with a search for lower electronic states, 2 runs (144 to 154 atoms): 50 to 122 s each on 16 vCPUs (AMD EPYC, AMD EPYC 9755).", "RPBE single point in our DFT code, with a search for lower electronic states, 2 runs (144 to 154 atoms): 78 to 109 s each on 16 vCPUs (AMD EPYC, Intel Xeon).", "HSE06-D3(BJ) single point in our DFT code, with a search for lower electronic states, 2 runs (144 to 154 atoms): 19 to 25 s each on one H100.", "ωB97M-V single point in our DFT code, with a search for lower electronic states, 2 runs (144 to 154 atoms): 45 to 56 s each on one H100.", "rev-vdW-DF2 single point of a molecule in our DFT code, with a search for lower electronic states (10 atoms): 28 s on 8 vCPUs (AMD EPYC).", "RPBE single point of a molecule in our DFT code, with a search for lower electronic states (10 atoms): 19 s on 8 vCPUs (AMD EPYC).", "HSE06-D3(BJ) single point of a molecule in our DFT code, with a search for lower electronic states (10 atoms): 65 s on 8 vCPUs (Intel Xeon).", "ωB97M-V single point of a molecule in our DFT code, with a search for lower electronic states (10 atoms): 75 s on 8 vCPUs (AMD EPYC).", "rev-vdW-DF2 single points on 3 structures in our DFT code, with a search for lower electronic states (154 atoms): 735 s on 16 vCPUs (Intel Xeon).", "RPBE single points on 3 structures in our DFT code, with a search for lower electronic states (154 atoms): 195 s on 16 vCPUs (Intel Xeon 6975P-C).", "HSE06-D3(BJ) single points on 3 structures in our DFT code, with a search for lower electronic states (154 atoms): 70 s on one H100.", "ωB97M-V single points on 3 structures in our DFT code, with a search for lower electronic states (154 atoms): 140 s on one H100.", "r²SCAN+rVV10 force constants by finite differences in our DFT code, 4 runs (144 to 154 atoms): 557 to 2,035 s each on 16 vCPUs (AMD EPYC, Intel Xeon).", "r²SCAN+rVV10 force constants by finite differences in our DFT code (10 atoms): 331 s on 8 vCPUs (AMD EPYC)."]}